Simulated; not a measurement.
{"formula": "MgNi4O5(O2)2", "space_group": "P2/c", "property": "surface energy and band edges", "of": {"face": "(1 1 -1)", "termination": "O, with O at 0.31 Å and NiO2 at 0.45 Å beneath it as cut"}, "method": {"name": "r²SCAN on a slab", "program": "dft"}, "notes": ["The cut breaks 15.4 Ni–O (1.87 to 2.00 Å) bonds per nm², for the two new faces together.", "The slab is bare and stoichiometric. A learned potential (PET-OMat) chose its cut and starting positions, from which r²SCAN relaxed it.", "The remaining notes are on the crystal's structure and ground state.", "r²SCAN can choose the wrong magnetic order, or give one to a crystal that really has none."], "caution": "Some of these results are doubtful; see the notes after them.", "structure": {"cell": {"a": 7.833, "b": 5.264, "c": 11.231, "beta": 132.57}, "sites": [["Mg", "2e", 0, 0.2153, 0.25], ["Ni", "4g", 0.2082, 0.4846, 0.0434], ["Ni", "4g", 0.3573, 0.3901, 0.8438], ["O", "2f", 0.5, 0.5595, 0.25], ["O", "4g", 0.0925, 0.4275, 0.1425], ["O", "4g", 0.215, 0.1382, 0.9831], ["O", "4g", 0.2229, 0.1217, 0.8678], ["O", "4g", 0.3134, 0.3773, 0.4544]], "relaxed_in": "r²SCAN", "starting_structure": "a calculated one from the Alexandria database", "slab": {"atoms": 168, "thickness_A": 13.1, "surface_cell": {"a": 12.4, "b": 12.7, "gamma": 82.5}}}, "values": {"surface_energy_J_per_m2": null, "ionisation_energy_eV": null, "electron_affinity_eV": null}, "ground_state": {"method": "r²SCAN", "program": "dft", "energy_above_hull_meV_per_atom": 272, "magnetic_order": "antiferromagnetic"}, "notes_on_the_results": {"notes": ["The slab, or the cell that it's set against, may not have kept the crystal's state of spins and orbitals, since the slab has under a quarter of that cell's gap. More than 3.5 Å below the face, neighbouring atoms move 0.5 Å against each other as the slab relaxes, so it may no longer be a piece of this crystal. So its figures are unreliable, and none is given as a value.", "In r²SCAN+U (U = 2.4 eV on Ni) the crystal has a gap of 0.31 eV. Here it's relaxed and cut without the U, which our slabs keep only for closed shells, or for magnets with a clear gap. The slab's d or f electrons may still have settled in other orbitals than the crystal's, which isn't checked directly.", "The remaining notes are on the crystal's structure and ground state.", "The crystal's relaxation moved far from the starting structure.", "Without a U, the gap in r²SCAN of a compound with moments on an open d shell can be several times too narrow."], "on_the_method": {"known_error": "None applies, since it gives no value."}}, "run_times": {"this_property": ["The learned potential PET-OMat, first guess at the structure, which DFT may not use (56 atoms): 11 s on 4 vCPUs (Intel Xeon).", "The learned potential PET-OMat, screening and relaxations of candidate slabs, 4 runs: from 7 s (at most 96 atoms) to 21 min (at most 200 atoms, 12 faces) on 16 vCPUs (AMD EPYC), summing to 32 min.", "r²SCAN relaxation in a fixed cell, 4 runs (4 k-points, spin-polarised, cell with vacuum): from 83 s (112 atoms, 7 steps) to 27 min (168 atoms, 22 steps) on 16 vCPUs (Intel Xeon), summing to 61 min.", "r²SCAN relaxation in a fixed cell (280 atoms, 4 k-points, spin-polarised, cell with vacuum, 13 steps): 28 min on 32 vCPUs (Intel Xeon).", "r²SCAN single point, 6 runs (spin-polarised): from 58 s (56 atoms, 72 k-points) to 16 min (168 atoms, 9 k-points, cell with vacuum) on 16 vCPUs, summing to 40 min.", "r²SCAN single point (56 atoms, 63 k-points, spin-polarised): 97 s on 4 vCPUs (Intel Xeon 6975P-C).", "r²SCAN single point (280 atoms, 9 k-points, spin-polarised, cell with vacuum): 22 min on 32 vCPUs (Intel Xeon).", "r²SCAN single point with band energies, 3 runs (spin-polarised): from 21 s (56 atoms, 12 k-points, bands at 1 k-point) to 14 min (168 atoms, 9 k-points, bands at 14 k-points, cell with vacuum) on 16 vCPUs (Intel Xeon), summing to 15 min.", "r²SCAN single point with band energies (280 atoms, 9 k-points, bands at 14 k-points, spin-polarised, cell with vacuum): 44 min on 32 vCPUs (Intel Xeon).", "HSE06 single point with band energies (56 atoms, 8 k-points, bands at 4 k-points, spin-polarised): 96 s on 32 vCPUs (Intel Xeon).", "HSE06 single point (112 atoms, 4 k-points, spin-polarised, cell with vacuum): 21 min on 16 vCPUs (Intel Xeon).", "Together these used 96 vCPU-hours.", "These runs were for 3 cuts of its faces together."]}}